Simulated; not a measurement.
{"molecule": "GaMe3(py)", "what": "The cross section and rate for the ionisation of trimethyl(pyridine)gallium by electrons, with its polarisability, in the gas", "formula": "C8H14GaN", "ligands": {"Me": "methyl", "py": "pyridine"}, "about": "Each species is calculated as one molecule in vacuum, in its lowest form found. Molecules are chosen to fill series, and some have never been made.", "series": ["The ions of MMe3(py), in the gas", "The ions of Ga(py)X3, in the gas", "The ions of GaMe3L (L neutral), in the gas"], "method": {"structure": "The lowest form found of the neutral, a singlet, from starts that the learned potential OrbMol-v2 proposed. It was relaxed in ωB97X-D3(BJ), in PySCF.", "cross_section": "The binary-encounter-Bethe (BEB) model of Kim and Rudd (Phys. Rev. A 50, 3954), a formula with no fitted constant, on the binding and kinetic energies of Hartree–Fock orbitals from PySCF 2.15.1. Those are in def2-TZVP. The level with the largest share (99%) of the orbital that ωB97X-D3(BJ)'s ion lacks is moved to ωB97M-V's vertical ionisation energy, as is any that lies above that, and the others keep Hartree–Fock's energies, which are often too deep. The rates depend strongly on those levels, so they're rougher than the peak. It's the total over all the ions that a collision gives, but leaves out excitation followed by autoionisation. Orbitals of like energies are listed together. Atoms beyond Ne have that basis uncontracted, and SBKJC core potentials, after Huo and Kim (Chem. Phys. Lett. 319, 576). Ionisation from those cores is left out.", "on_G₀W₀'s_levels": "The same sum, on ωB97X-D3(BJ)'s orbitals in that basis, with their binding energies from PySCF's G₀W₀ (density-fitted, by analytic continuation), and with no level moved. Each estimates a band of the photoelectron spectrum, without spin–orbit coupling, though beyond about 20 eV a real band often breaks up into satellites. Levels that DFT puts deeper than 40 eV only keep DFT's energies, and are marked so. A level's make-up is Löwdin's, in the free atoms' orbitals.", "dipole_and_polarisability": "ωB97M-V without its VV10 term, in PySCF, with all electrons in x2c-TZVPPall and diffuse functions. The polarisability is the electronic part alone, from the dipole in small static fields."}, "checks_against_measurements": ["On 13 measured peak cross sections of main-group molecules (etchants, CO2 and halides of Si, Ga, Ge and Sn), BEB on Hartree–Fock's levels is off by a mean of 1.54 Å² (20.6%), and it misses the limits that were set beforehand (20% in values, 50% in their differences, and 85% of those with the right sign). Its mean signed error is -9.8%, and its largest is 3.71 Å². Its differences between related molecules are 38% off, and 10 of the 11 that are clearly not zero have the right sign. On those 13, BEB on G₀W₀'s levels is off by 22.7%, and misses the limits too. On 7 more (alcohols, oxides of nitrogen and C2H2), which are too few to judge, the two are off by 12.5% and 20.6%, or 16.1% and 19.5% with a rough value for SiMe4.", "The rates, and the cross sections away from the peak, aren't checked.", "On 240 measured photoelectron bands up to 20 eV, of 50 small closed-shell molecules with no metal (matched in order), G₀W₀ is off by a mean of 0.24 eV (1.6%) and at most 1.0 eV, which passes the limit of 3% that was set beforehand. On 58 measured first bands of closed shells, many with heavy atoms, G₀W₀ is off by a mean of 0.15 eV (1.3%) and at most 0.5 eV, which passes the limit of 3% that was set beforehand. Radicals' aren't checked.", "On 16 measured polarisabilities (of hydrides, halides, three metallocenes and OsO4), ωB97M-V is off by a mean of 0.31 Å³ (3.6%), which passes the limit of 6% that was set beforehand, as do its trends. It had no case like this one, so this counts as unchecked."], "vertical_ionisation_energy_eV": {"ωB97M-V": 8.5, "PBE0-D3(BJ)": 8.25, "r²SCAN-D4": 8.11, "B2GP-PLYP-D3(BJ)": 8.43}, "Hartree–Fock_orbitals_[binding_eV,kinetic_eV,electrons]": [[9.4, 35.2, 2, "moved to the ionisation energy"], [9.5, 34.7, 2], [10.3, 28.7, 2], [11.5, 31.8, 2], [11.9, 43.1, 2], [13.5, 26.1, 6], [13.9, 25.2, 6], [14.4, 33.0, 2], [15.1, 38.0, 2], [15.9, 29.1, 2], [17.1, 36.7, 2], [17.2, 32.9, 2], [18.5, 34.9, 2], [19.0, 42.5, 2], [20.6, 28.3, 2], [23.9, 39.6, 6], [24.4, 34.7, 2], [24.4, 41.8, 2], [29.1, 47.4, 2], [29.8, 346.6, 8], [30.0, 310.4, 2], [30.6, 78.7, 2], [35.5, 49.9, 2], [121.0, 166.7, 6], [177.0, 88.6, 2], [306.0, 435.9, 16], [425.0, 601.9, 2]], "BEB_cross_section_Å²": {"10 eV": 0.341, "12 eV": 1.27, "15 eV": 3.55, "20 eV": 8.62, "30 eV": 16.1, "50 eV": 22.5, "70 eV": 23.9, "100 eV": 23.4, "200 eV": 18.7, "500 eV": 11.2, "1000 eV": 6.87}, "its_peak": {"eV": 75, "Å²": 24.0}, "BEB_rate_coefficient_for_Maxwellian_electrons_m³_per_s": {"kT = 2 eV": {"value": 7e-16, "with_the_methods'_highest_and_lowest_ionisation_energies": [7e-16, 7.9e-16]}, "kT = 3 eV": {"value": 5.2e-15, "with_the_methods'_highest_and_lowest_ionisation_energies": [5.2e-15, 5.5e-15]}, "kT = 5 eV": {"value": 3.2e-14, "with_the_methods'_highest_and_lowest_ionisation_energies": [3.2e-14, 3.3e-14]}, "kT = 10 eV": {"value": 1.6e-13, "with_the_methods'_highest_and_lowest_ionisation_energies": [1.6e-13, 1.7e-13]}}, "on_G₀W₀'s_levels": {"G₀W₀_levels_[binding_eV,kinetic_eV,electrons,make-up]": [[8.8, 37.5, 4, "72% C 2p"], [10.4, 30.9, 2, "98% C 2p"], [10.7, 48.9, 2, "38% C 2p, 34% N 2p"], [11.3, 34.2, 2, "68% C 2p, 27% N 2p"], [12.7, 27.3, 6, "59% C 2p, 39% H 1s"], [13.1, 26.3, 6, "58% C 2p, 36% H 1s"], [13.3, 31.3, 2, "58% C 2p"], [13.9, 38.5, 2, "61% C 2p, 29% H 1s"], [14.6, 30.7, 2, "63% C 2p, 32% N 2p"], [15.3, 37.3, 2, "47% C 2p, 23% N 2p"], [15.7, 33.7, 2, "71% C 2p, 25% H 1s"], [16.9, 35.8, 2, "41% C 2p, 38% H 1s"], [17.0, 43.0, 2, "75% C 2p"], [18.6, 29.6, 2, "53% C 2p, 25% H 1s"], [20.7, 52.9, 4, "46% C 2s, 38% H 1s"], [21.2, 48.3, 2, "41% C 2s, 30% H 1s"], [21.3, 39.5, 2, "36% C 2s, 34% C 2p"], [21.5, 45.6, 2, "34% C 2p, 29% C 2s"], [23.9, 339.1, 10, "96% Ga 3d"], [25.0, 45.3, 2, "59% C 2s"], [26.0, 46.2, 2, "55% C 2s, 26% C 2p"], [30.0, 50.2, 2, "37% N 2s, 33% C 2s"], [103.2, 165.6, 6, "100% Ga 3p", "DFT's"], [154.1, 87.9, 2, "99% Ga 3s", "DFT's"], [280.0, 435.4, 16, "99% C 1s", "DFT's"], [393.7, 601.3, 2, "100% N 1s", "DFT's"]], "BEB_cross_section_Å²": {"10 eV": 0.394, "12 eV": 1.42, "15 eV": 4.37, "20 eV": 10.2, "30 eV": 18.6, "50 eV": 25.4, "70 eV": 26.8, "100 eV": 26.0, "200 eV": 20.7, "500 eV": 12.4, "1000 eV": 7.6}, "its_peak": {"eV": 73, "Å²": 26.8}, "BEB_rate_coefficient_for_Maxwellian_electrons_m³_per_s": {"kT = 2 eV": 8.1e-16, "kT = 3 eV": 6.1e-15, "kT = 5 eV": 3.8e-14, "kT = 10 eV": 1.9e-13}, "agreement": "Its first level, at 8.73 eV, is 2% above ωB97M-V's vertical ionisation energy without its spin–orbit shift. Its peak is 12% above that on Hartree–Fock's levels, and its rate at kT = 3 eV is 18% above theirs."}, "in_ωB97M-V": {"dipole_moment_D": 6.01, "mean_polarisability_Å³": 19.9}, "atoms_in_ωB97X-D3(BJ)_Å": "Ga 0.000 0.000 0.000; C 1.031 -1.626 -0.511; H 2.087 -1.370 -0.704; H 1.030 -2.395 0.280; H 0.637 -2.090 -1.431; C 0.263 0.709 1.844; H 1.224 1.246 1.916; H 0.286 -0.087 2.607; H -0.529 1.423 2.126; C -0.410 1.317 -1.438; H -0.749 0.841 -2.375; H -1.168 2.061 -1.136; H 0.503 1.883 -1.687; C -2.998 -0.558 -0.463; C -4.247 -1.150 -0.289; C -4.387 -2.141 0.681; C -3.275 -2.504 1.441; C -2.066 -1.859 1.200; N -1.938 -0.910 0.268; H -2.828 0.223 -1.206; H -5.090 -0.835 -0.907; H -5.353 -2.626 0.844; H -3.338 -3.276 2.211; H -1.161 -2.101 1.763", "run_times": ["ωB97X-D3(BJ) relaxations of a neutral species, with its vibrations, and its single points in four functionals and with spin–orbit coupling, and its ions at that structure, its Hartree–Fock orbitals and its dipole in small fields, in PySCF (24 atoms): 1,077 s on 16 vCPUs (AMD EPYC).", "ωB97X-D3(BJ) single points of a neutral and its cation, with the neutral's Hartree–Fock orbitals and G0W0 levels, in PySCF (24 atoms): 276 s on 16 vCPUs (AMD EPYC)."]}